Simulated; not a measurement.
{"formula": "Hf2ZrZn9", "space_group": "R-3m", "property": "electric field gradients and quadrupole couplings", "method": {"name": "r²SCAN", "program": "dft", "known_error": "In our tests on 74 crystals, none a known magnet or with a U, 83 quadrupole couplings lay typically 10% from the measured ones, but small ones can be far off, and in four salts with nearly degenerate d orbitals Fe's Mössbauer splittings were mostly 1.6 to 3 times too large."}, "notes": ["The gradients are for atoms at rest. Vzz is the tensor's principal value of largest size. A coupling is the size of eQVzz/h, for the isotope's tabulated quadrupole moment Q (Stone, IAEA, INDC(NDS)-0833, 2021). A site's number counts its element's sites in the structure's order.", "Spin–orbit coupling is left out, which can move the gradients at and beside Hf. In our tests it moved some heavy elements' by next to nothing, and Bi's in Bi₂Se₃ by over half.", "The gradients are those of the magnetic state, whose order, uneven filling of the orbitals or slight distortion can give a site a gradient or an asymmetry that the structure's symmetry forbids. Where it makes a site's atoms differ, the largest is given. An NQR line leaves out the hyperfine field of that order, which would split it."], "caution": "Some of these results are doubtful; see the notes after them.", "structure": {"cell": {"a": 5.168, "c": 24.39}, "sites": [["Hf", "6c", 0, 0, 0.1412], ["Zr", "3a", 0, 0, 0], ["Zn", "3b", 0, 0, 0.5], ["Zn", "6c", 0, 0, 0.3348], ["Zn", "18h", 0.163, 0.837, 0.249]], "relaxed_in": "r²SCAN", "starting_structure": "a calculated one from the Alexandria database"}, "values": {"sites": {"Hf": {"Vzz_1e21_V_per_m2": 5.0, "asymmetry": 0.0, "isotope": "177Hf", "quadrupole_coupling_size_MHz": 408, "highest_NQR_line_MHz": 87.3}, "Zr": {"Vzz_1e21_V_per_m2": -2.78, "asymmetry": 0.0, "isotope": "91Zr", "quadrupole_coupling_size_MHz": 11.8, "highest_NQR_line_MHz": 3.54}, "Zn1": {"Vzz_1e21_V_per_m2": 2.68, "asymmetry": 0.0, "Vzz_axis": "along c", "isotope": "67Zn", "quadrupole_coupling_size_MHz": 7.91, "highest_NQR_line_MHz": 2.37}, "Zn2": {"Vzz_1e21_V_per_m2": -1.74, "asymmetry": 0.0, "Vzz_axis": "along c", "isotope": "67Zn", "quadrupole_coupling_size_MHz": 5.14, "highest_NQR_line_MHz": 1.54}, "Zn3": {"Vzz_1e21_V_per_m2": 2.16, "asymmetry": 0.71, "Vzz_axis": "at 38° to its shortest bond (to Zn)", "isotope": "67Zn", "quadrupole_coupling_size_MHz": 6.37, "highest_NQR_line_MHz": 1.77}}}, "ground_state": {"method": "r²SCAN", "program": "dft", "energy_above_hull_meV_per_atom": 5, "magnetic_order": "ferromagnetic"}, "notes_on_the_results": {"notes": ["At Hf and Zr, a coarser mesh of k-points may change the gradient by up to a quarter, or by 0.04 × 10²¹ V/m² where it is small.", "The remaining notes are on the crystal's structure and ground state.", "DFT often gives a metal weak moments that the real one lacks, so this one's may not be real."]}, "run_times": {"this_property": ["r²SCAN single point with electric field gradients, 2 runs (12 atoms, spin-polarised): 33 s (500 k-points) and 52 s (1,323 k-points) on 16 vCPUs (AMD EPYC)."]}}